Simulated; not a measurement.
{"formula": "ScHf4Ti", "space_group": "C2", "property": "orbital make-up of the electronic states", "method": {"name": "r²SCAN, with Löwdin's projections of the states", "program": "our DFT code", "known_error": "In our tests on 61 crystals, our DFT code and VASP agreed within 0.05 eV on a centre and 1 point on a share nine times in ten, but another choice of orbitals often changes a share by 10 to 60% of itself, and typically moves a centre by 0.1 eV, or by 0.3 for an early metal's d and 0.7 for a metal's p."}, "notes": ["Our DFT code projects the states on free atoms' orbitals, made orthogonal by Löwdin's method, and our own script averages over energy, so counts and shares are approximate.", "A shell's centre is the mean energy of the middle 80% of its filled states, over all its element's atoms, and its marks are the means around their 10% and 90% points. Its count includes its share of the bonds, so a formally empty shell has one too.", "Energies are from the Fermi level, and states are counted down to −17 eV. A shell may have gaps between its marks, so its centre is a mean and needn't be a level. Weight in a distant band can pull a mark far out, and the centre too.", "Densities of states are of both spins, and are converged to about 5%, except beside narrow peaks and in dips. Those at the Fermi level are averaged over about 0.1 eV, so beside a steep edge they take in its tail.", "The rest of the states lies in shells that aren't named, such as most elements' outer s, or in no orbital, as between the atoms. Most metals' empty p shells aren't projected on, so their neighbours' counts and shares take in part of that weight.", "The d shell of Sc is wide enough to take in part of the neighbours' states, so its weight in the filled states and at the Fermi level can be too high.", "These states are calculated without spin–orbit coupling, which would split Hf 5d."], "values": {"filled_shells": {"Sc 3d": {"electrons_per_atom": 1.8, "centre_eV": -1.38, "lower_mark_eV": -3.1, "upper_mark_eV": -0.3}, "Hf 5d": {"electrons_per_atom": 3.1, "centre_eV": -1.53, "lower_mark_eV": -3.0, "upper_mark_eV": -0.4}, "Ti 3d": {"electrons_per_atom": 2.8, "centre_eV": -1.16, "lower_mark_eV": -2.7, "upper_mark_eV": -0.3}}, "states_at_the_fermi_level_per_eV_per_atom": 0.64, "mean_states_per_eV_per_atom_in_ranges_from_the_fermi_level": {"−1.5 to 0 eV": 1.15, "−0.3 to 0 eV": 0.78, "0 to 0.3 eV": 0.73, "0 to 1.5 eV": 1.39}, "shares_at_the_fermi_level_percent": {"Hf 5d": 53, "Ti 3d": 23, "Sc 3d": 14, "the rest": 11}, "states_at_the_fermi_level_per_eV_per_atom_of_its_element": {"Sc 3d": 0.53, "Hf 5d": 0.51, "Ti 3d": 0.89}}, "structure": {"cell": {"a": 9.546, "b": 5.495, "c": 5.901, "beta": 122.68}, "sites": [["Sc", "2a", 0, 0, 0], ["Hf", "4c", 0.1609, 0.6547, 0.4971], ["Hf", "4c", 0.1729, 0.4909, 0.009], ["Ti", "2b", 0, 0.1716, 0.5]], "relaxed_in": "r²SCAN", "starting_structure": "a calculated one from the Alexandria database"}, "ground_state": {"method": "r²SCAN", "program": "our DFT code", "energy_above_hull_meV_per_atom": 33, "magnetic_order": "none"}, "notes_on_the_results": {"notes": ["Within 1.5 eV of the Fermi level the density of states, per eV and atom and averaged over about 0.1 eV, is highest (1.87) at the upper end of that range. Within 1.5 eV of the Fermi level it is lowest (0.64) at the Fermi level."]}, "run_times": {"this_property": ["Our DFT code, r²SCAN single point with density of states (6 atoms, 9×9×9 k-mesh, 16×16×16 k-mesh for the density of states): 1.7 min on 16 vCPUs (AMD EPYC)."]}}